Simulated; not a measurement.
{"formula": "LiMg2Ga", "space_group": "Fm-3m", "property": "dilute substitutional solute", "of": {"solute": "Pd"}, "method": {"name": "r²SCAN supercell, relaxed in a fixed cell and corrected for its strain", "program": "dft", "known_error": "In pure non-magnetic metals, plain r²SCAN missed 22 measured heats of solution by 0.13 eV on average and up to 0.5, 32 changes of volume by 0.6 Å³ and up to 3.8, with transition metals' the worst, and 18 bindings with a vacancy by 0.07 eV and up to 0.2, and all three heats at saturation were 0.3 to 0.7 eV too high; no compound was checked."}, "notes": ["One atom of Pd took the place of one of Ga or Mg or Li in a supercell of 48 atoms that repeats every 9.4 Å, and the atoms were relaxed in the fixed cell. Each of three unlike sites was calculated.", "Only the kinds of vacancy beside the solute were calculated, and the host's commonest may be another."], "structure": {"cell": {"a": 6.616}, "sites": [["Li", "4a", 0, 0, 0], ["Mg", "8c", 0.25, 0.25, 0.25], ["Ga", "4b", 0.5, 0.5, 0.5]], "relaxed_in": "r²SCAN", "starting_structure": "a measured one from the Crystallography Open Database"}, "values": {"replaces": "Ga", "heat_of_solution_from_its_element_eV": -2.21, "chemical_potential_of_the_replaced_atom_for_that_heat_from_its_element_eV": -0.6, "heat_of_solution_at_saturation_eV": -0.48, "change_of_volume_Å3_per_solute_atom": -5.9, "strongest_binding_with_a_neighbouring_vacancy_eV": -0.11, "that_vacancy_is_of": "Li"}, "ground_state": {"method": "r²SCAN", "program": "dft", "energy_above_hull_meV_per_atom": 3, "magnetic_order": "none"}, "notes_on_the_results": {"notes": ["Its heat of solution on Ga is −2.21 eV, counted from fcc Pd (space group Fm-3m, ferromagnetic in r²SCAN, unlike the real metal; the moments lower that metal by about 10 meV per Pd atom), so dissolving it gives off heat. That is for the growth of the host that favours the solute most, with a chemical potential, counted from the element at 0 K, of −0.60 eV for Ga, in equilibrium with elemental Mg, solid Li₃Mg₄Ga₂ from Alexandria and solid LiMg₄Ga₂ from Alexandria. The heat would be −1.18 eV on Mg and −1.11 eV on Li, in the growth that favours each. At saturation the heat on Ga is −0.48 eV, with chemical potentials, counted from the elements at 0 K, of −1.73 eV for Pd and −0.60 eV for Ga, in equilibrium with solid Li₃Mg₄Ga₂ from Alexandria, solid LiMg₄Ga₂ from Alexandria, solid Mg₂₆Pd₇ (structure by analogy) and solid Li₂MgGa (structure by analogy). That heat depends on how stable solid Li₃Mg₄Ga₂, solid LiMg₄Ga₂, solid Mg₂₆Pd₇ and solid Li₂MgGa really are, for which only a predicted structure was used. With little or no cost even then, it may dissolve far beyond the dilute limit, or form a compound that isn't listed.", "With the Pd on Ga, relaxing moves the nearest atoms: 8 Mg by 0.11 Å inwards; 6 Li by 0.02 Å inwards. The Pd stays on the site, and as nearest neighbours has 8 Mg at 2.75 Å and 6 Li at 3.29 Å. By the cell's stress and the host's bulk modulus, each atom of Pd would shrink the crystal by 5.9 Å³, or 33% of a mean atom's volume. The Pd has next to no moment.", "On Mg the Pd would change the volume by −5.1 Å³, ends 0.82 Å off the site, and has 4 Li at 2.43 to 2.64 Å, 3 Ga at 2.68 to 2.71 Å and 3 Mg at 2.82 to 2.85 Å. On Li it would change the volume by −1.7 Å³, and has 8 Mg at 2.74 Å and 6 Ga at 3.40 Å.", "Its binding energy with a vacancy of Li at 3.31 Å is −0.11 eV, so they repel. There the Pd, which is on Ga, moves 0.04 Å away from the empty site. With other neighbours it is −0.49 eV for Mg at 2.86 Å. Each is counted from the solute and the vacancy in cells of their own, with every cell corrected for its strain. A lone vacancy takes −0.33 eV on Mg and −0.24 eV on Li, in the growth for which the heat of solution is given.", "No site between the atoms was calculated. Each cell was relaxed again after the Pd, or a lone vacancy's neighbour, had been pushed 0.3 Å off its place, so that no symmetry could hold it. That lowered the cell's energy by 0.04 eV for the lone Pd on Mg, and the results above are for that form. A lower form may still have been missed. Zero-point motion and the entropy of vibrations are left out."]}, "run_times": {"this_property": ["Choice of a supercell: 4 s on 16 vCPUs (Intel Xeon).", "r²SCAN single point, 3 runs (4 atoms, 12×12×12 k-mesh): 4 to 5 s each on 4 vCPUs (Intel Xeon), summing to 13 s.", "r²SCAN single point, 14 runs: from 14 s (48 atoms, 18 k-points, spin-polarised) to 2.6 min (48 atoms, 144 k-points) on 16 vCPUs, summing to 18 min.", "r²SCAN relaxation in a fixed cell, 22 runs (18 k-points): from 10 s (48 atoms, 3 steps) to 1.7 min (48 atoms, 7 steps) on 16 vCPUs, summing to 15 min.", "Together these used 8.9 vCPU-hours.", "Its runs, timed or not, include those on the perfect crystal, but not any shared ones behind its elements' energies and its competing phases."]}}